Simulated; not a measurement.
{"formula": "Hg5CrO6", "space_group": "C2/c", "property": "relaxed structure and formation energy", "method": {"name": "r²SCAN+U (U = 1 eV on Cr)", "program": "dft", "known_error": "On oxides and halides with a U in our tests, it missed measured formation enthalpies by 0.03 eV per atom and volumes by 1% on average. Its competing phases and elements may have used any of our builds. Put on one zero, their energies agreed within 0.13 meV per atom in nine of ten, but about one magnetic run in fifty ended in another state."}, "notes": ["A learned potential took the relaxation's first steps, and DFT finished it. No distortion of lower symmetry was looked for, except any that an order of spins or orbitals brings, so the crystal may be unstable against one.", "The values with spin–orbit coupling rest on a further run, with no atom moved. All the others leave it out.", "The hull is built from a list of measured and predicted phases of these elements, in the same method. Most of those were relaxed by a learned potential and then loosely by DFT, which in a few left the potential's cell as it was.", "The energies of the metals with a U, and of O₂, F₂ and Cl₂, each have a shift that is fitted to measured formation enthalpies.", "A label such as Hg1 counts that element's sites, in the structure's order.", "The formation energy is relative to solid Hg, Cr's fitted energy and O₂'s fitted energy.", "Our list of phases has no other structure of this formula, so none was compared.", "In our tests on oxides, the gap in r²SCAN with a U missed measured ones by 0.5 eV on average, and was about as often too wide as too narrow."], "values": {"formation_energy_eV_per_atom": -0.861, "energy_above_hull_meV_per_atom": 0, "band_gap_eV": 1.33, "gap_is_direct": false, "least_direct_gap_eV": 1.51, "density_g_per_cm3": 8.75, "volume_Å3_per_atom": 18.2, "magnetic_order": "none", "formation_energy_with_spin_orbit_eV_per_atom": -0.859, "band_gap_with_spin_orbit_eV": 1.34, "least_direct_gap_with_spin_orbit_eV": 1.49, "dimensions_of_bonding": 3, "is_polar": false, "nearest_neighbours_Å": {"Cr–O": 1.65, "Hg–O": 2.04}, "neighbours": {"Hg1": "6 O (2 at 2.04 and 4 at 2.79 Å, the nearest two 180° apart)", "Hg2 and Hg3": "3 O (1 at 2.14 to 2.17 and 2 at 2.52 to 2.81 Å) and 1 Hg at 2.55 Å [HgO₃, with angles of 78 to 101°; more O from 2.95 Å]", "Cr": "4 O at 1.65 Å [CrO₄ tetrahedron]", "O1": "1 Cr at 1.65 Å and 3 Hg (1 at 2.64, 1 at 2.74 and 1 at 2.79 Å)", "O2": "1 Cr at 1.65 Å and 2 Hg at 2.52 and 2.81 Å", "O3": "4 Hg (3 at 2.04 to 2.17 and 1 at 2.79 Å)"}, "shortest_distances_of_other_pairs_Å": {"Hg–Cr": 3.84}, "lowest_mixture_of_other_formulas": [{"formula": "HgO", "space_group": "Pnma", "share_of_atoms": 0.75, "formation_energy_eV_per_atom": -0.477, "structure_is_from": "the Materials Project"}, {"formula": "Cr2O3", "space_group": "R-3c", "share_of_atoms": 0.208, "formation_energy_eV_per_atom": -2.375, "structure_is_from": "the Materials Project"}, {"formula": "Hg", "share_of_atoms": 0.042}], "energy_above_that_mixture_meV_per_atom": -9}, "measured": ["Measured at an unlisted temperature: a = 11.274 Å, b = 11.669 Å, c = 6.603 Å and β = 98.19° (Groat et al., The Canadian Mineralogist 33, 41, 1995; COD 9004355). The relaxed volume is 1.6% larger. In the measured cell, the relaxed fractional coordinates put every atom within 0.10 Å of its measured place.", "Measured: density 8.91 g/cm³ (wattersite).", "Measured: volume 17.91 Å³/atom (diffraction)."], "structure": {"cell": {"a": 11.245, "b": 11.748, "c": 6.677, "beta": 98.05}, "sites": [["Hg", "4a", 0, 0, 0], ["Hg", "8f", 0.1615, 0.226, 0.2909], ["Hg", "8f", 0.226, 0.4245, 0.1955], ["Cr", "4e", 0, 0.6824, 0.25], ["O", "8f", 0.0049, 0.2353, 0.5508], ["O", "8f", 0.1216, 0.3977, 0.791], ["O", "8f", 0.1428, 0.0506, 0.365]], "relaxed_in": "r²SCAN+U (U = 1 eV on Cr)", "before_relaxation": {"source": "a measured one from the Crystallography Open Database", "space_group": "C2/c", "cell": {"a": 11.274, "b": 11.669, "c": 6.603, "beta": 98.19}, "sites": [["Hg", "4a", 0, 0, 0], ["Hg", "8f", 0.1637, 0.2233, 0.2901], ["Hg", "8f", 0.2271, 0.4226, 0.2012], ["Cr", "4e", 0, 0.6833, 0.25], ["O", "8f", 0.0052, 0.2335, 0.5451], ["O", "8f", 0.1292, 0.3941, 0.7951], ["O", "8f", 0.1421, 0.0492, 0.3542]]}}, "notes_on_the_results": {"notes": ["Through its 6 O, Hg1 shares edges with 6 Hg, and corners with 4 Hg (Hg–O–Hg 91 to 119°) and 2 Cr. Through its 3 O, Hg2 shares edges with 3 Hg, and corners with 1 Hg (Hg–O–Hg 122°) and 2 Cr. Through its 3 O, Hg3 shares corners with 5 Hg (Hg–O–Hg 90 to 122°) and 2 Cr. Through its 4 O, Cr shares corners with 10 Hg.", "The relaxed crystal is itself among the listed phases, one from the Materials Project, and the Materials Project or the COD lists a sample in its space group.", "No moments survive from a start with parallel spins.", "Occupations of the d shells' natural orbitals, out of 1 for each spin, with U = 1 eV on Cr: Cr, 0.44 × 3, 0.43, 0.42 in both spins.", "The band gap is indirect, from a point near k = (0, 0.15, 0) to the zone-boundary point k = (0, 1, 0). The least direct gap lies at the zone-boundary point k = (0, 1, 0). Here k is in the reciprocal axes of the conventional cell."]}, "run_times": {"relaxation_and_ground_state": ["The learned potential PET-OMat, first guess at the structure, which DFT may not use (24 atoms): 9 s on 4 vCPUs (Intel Xeon).", "r²SCAN+U single point, 2 runs (24 atoms): 9 s (16 k-points) and 25 s (24 k-points, spin-polarised) on 4 vCPUs (AMD EPYC 9R45).", "r²SCAN+U relaxation (24 atoms, 24 k-points, 10 steps): 38 s on 4 vCPUs (AMD EPYC 9R45).", "r²SCAN+U relaxation (24 atoms, 96 k-points, 2 steps): 15 s on 16 vCPUs (AMD EPYC).", "r²SCAN+U single point with band energies, 3 runs (24 atoms, 96 k-points): from 43 s (bands at 11 k-points) to 83 s (bands at 67 k-points) on 4 vCPUs, summing to 3.0 min.", "r²SCAN+U+SOC single point with band energies (24 atoms, 16 k-points, bands at 12 k-points): 4 s on one H100 GPU.", "Together these used 21 vCPU-minutes and 4 s of an H100."]}}